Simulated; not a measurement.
{"formula": "Y2Ir2Zn15", "space_group": "R-3m", "property": "relaxed structure and formation energy", "method": {"name": "r²SCAN", "program": "dft", "known_error": "On alloys and other crystals with few anions or none in our tests, it missed measured formation enthalpies by 0.05 eV per atom and volumes by 1.5% on average. Its competing phases and elements may have used any of our builds. Put on one zero, their energies agreed within 0.13 meV per atom in nine of ten, but about one magnetic run in fifty ended in another state."}, "notes": ["A learned potential took the relaxation's first steps, and DFT finished it. No distortion of lower symmetry was looked for, except any that an order of spins or orbitals brings, so the crystal may be unstable against one.", "The values with spin–orbit coupling rest on a further run, with no atom moved. All the others leave it out.", "The hull is built from a list of measured and predicted phases of these elements, in the same method. Most of those were relaxed by a learned potential and then loosely by DFT, which in a few left the potential's cell as it was.", "In our tests the cohesive energies of 22 transition metals missed by 0.4 eV per atom on average, and a compound carries its elements' errors in proportion.", "The states at the Fermi level are averaged over about 0.1 eV.", "A label such as Zn1 counts that element's sites, in the structure's order.", "The formation energy is relative to hcp Y (ferromagnetic in r²SCAN, unlike the real metal; the moments lower that metal by about 40 meV per Y atom), fcc Ir and hcp Zn.", "Our list of phases has no other structure of this formula, so none was compared."], "values": {"formation_energy_eV_per_atom": -0.316, "energy_above_hull_meV_per_atom": 41, "cohesive_energy_eV_per_atom": 2.66, "band_gap_eV": 0.0, "states_at_fermi_level_per_eV_per_atom": 0.28, "unenhanced_sommerfeld_coefficient_mJ_per_K2_per_mol_of_atoms": 0.67, "density_g_per_cm3": 8.75, "volume_Å3_per_atom": 15.41, "magnetic_order": "none", "formation_energy_with_spin_orbit_eV_per_atom": -0.314, "band_gap_with_spin_orbit_eV": 0.0, "states_at_fermi_level_with_spin_orbit_per_eV_per_atom": 0.29, "dimensions_of_bonding": 3, "is_polar": false, "nearest_neighbours_Å": {"Zn–Zn": 2.51, "Ir–Zn": 2.67, "Y–Ir": 2.87}, "neighbours": {"Y": "1 Ir at 2.87 Å and 18 Zn at 3.20 to 3.47 Å", "Ir": "12 Zn (3 at 2.67, 3 at 2.75 and 6 at 2.88 Å), 1 Ir at 2.82 Å and 1 Y at 2.87 Å", "Zn1": "8 Zn (4 at 2.51 and 4 at 2.58 Å), 2 Ir at 2.67 Å and 2 Y at 3.34 Å [icosahedron]", "Zn2": "8 Zn (4 at 2.51, 2 at 2.70 and 2 at 2.73 Å), 2 Ir at 2.88 Å and 2 Y at 3.21 Å [distorted icosahedron]", "Zn3": "8 Zn (4 at 2.58, 2 at 2.70 and 2 at 2.73 Å), 1 Ir at 2.75 Å and 3 Y (1 at 3.20, 1 at 3.22 and 1 at 3.47 Å)"}, "lowest_mixture_of_other_formulas": [{"formula": "YIrZn4", "space_group": "F-43m", "share_of_atoms": 0.416, "formation_energy_eV_per_atom": -0.487, "structure_is_from": "Alexandria"}, {"formula": "YIr2Zn20", "space_group": "Fd-3m", "share_of_atoms": 0.413, "formation_energy_eV_per_atom": -0.255, "structure_is_by_analogy": true}, {"formula": "Y2Zn17", "space_group": "R-3m", "share_of_atoms": 0.171, "formation_energy_eV_per_atom": -0.283, "structure_is_from": "the Materials Project"}], "energy_above_that_mixture_meV_per_atom": 41}, "structure": {"cell": {"a": 8.879, "c": 12.865}, "sites": [["Y", "6c", 0, 0, 0.3327], ["Ir", "6c", 0, 0, 0.1094], ["Zn", "9d", 0.5, 0, 0.5], ["Zn", "18f", 0.2827, 0, 0], ["Zn", "18h", 0.1656, 0.8344, 0.4836]], "relaxed_in": "r²SCAN", "before_relaxation": {"source": "a calculated one from the Alexandria database", "space_group": "R-3m", "cell": {"a": 8.973, "c": 13.084}, "sites": [["Y", "6c", 0, 0, 0.3311], ["Ir", "6c", 0, 0, 0.1091], ["Zn", "9d", 0.5, 0, 0.5], ["Zn", "18f", 0.2834, 0, 0], ["Zn", "18h", 0.1656, 0.8344, 0.4821]]}}, "notes_on_the_results": {"notes": ["No lower state came from starting with parallel or opposed spins.", "It has no gap, as the valence and conduction bands overlap, by at least 0.58 eV.", "With spin–orbit coupling it has no gap, as the valence and conduction bands overlap by at least 0.63 eV. Without it there is none, as they overlap by at least 0.58 eV. The two overlaps come from different k-points, so a change in them needn't all be the coupling's."]}, "run_times": {"relaxation_and_ground_state": ["The learned potential PET-MAD, first guess at the structure, which DFT may not use (19 atoms): 12 s on 4 vCPUs (Intel Xeon).", "r²SCAN single point, 3 runs (19 atoms): from 24 s (112 k-points, light settings) to 27 s (32 k-points, spin-polarised) on 4 vCPUs (Intel Xeon), summing to 75 s.", "r²SCAN single point, 8 runs: from 5 s (19 atoms, 112 k-points, spin-polarised, light settings) to 54 s (38 atoms, 64 k-points, spin-polarised, light settings) on 16 vCPUs, summing to 3.1 min.", "r²SCAN relaxation (19 atoms, 175 k-points, 5 steps): 18 s on 16 vCPUs (Intel Xeon).", "r²SCAN single point with band energies, 4 runs (19 atoms, 175 k-points): from 26 s (bands at 67 k-points) to 71 s (bands at 303 k-points) on 16 vCPUs (Intel Xeon), summing to 2.7 min.", "r²SCAN single point with density of states (19 atoms, 80 k-points, 640-point k-mesh for the density of states): 19 s on 16 vCPUs (Intel Xeon).", "r²SCAN+SOC single point with density of states (19 atoms, 80 k-points, 640-point k-mesh for the density of states): 48 s on 16 vCPUs (Intel Xeon).", "r²SCAN+SOC single point with band energies (19 atoms, 80 k-points, bands at 12 k-points): 42 s on 16 vCPUs (Intel Xeon).", "Together these used 2.2 vCPU-hours."]}}